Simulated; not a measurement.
{"formula": "RbInS2", "space_group": "C2/c", "property": "relaxed structure and ground state", "method": {"name": "r²SCAN", "program": "ABINIT 10.8.3", "in_general": "The crystal is relaxed with density functional theory in ABINIT, a plane-wave PAW code, using r²SCAN, a meta-GGA functional, with spin. DFT starts from a learned potential's guess (PET-MAD or PET-OMat) where that lies near the starting structure, and from the starting structure too where the guess goes far. A few collinear magnetic orders are tried wherever a moment survives, and the relaxation keeps the starting symmetry unless such an order lowers it. All this is at 0 K, for perfectly ordered crystals, without zero-point energy, spin–orbit coupling, a Hubbard U or long-range dispersion forces. ABINIT's PAW files are the JTH set, which was made with PBE."}, "structure": {"cell": {"a": 11.192, "b": 11.192, "c": 15.739, "beta": 100.24}, "sites": [["Rb", "8f", 0.0349, 0.1874, 0.3875], ["Rb", "8f", 0.2157, 0.438, 0.1125], ["In", "8f", 0.1019, 0.1887, 0.6603], ["In", "8f", 0.1463, 0.4368, 0.8401], ["S", "4e", 0, 0.4295, 0.25], ["S", "4e", 0, 0.9451, 0.25], ["S", "8f", 0.0461, 0.3128, 0.937], ["S", "8f", 0.2043, 0.0634, 0.565], ["S", "8f", 0.2421, 0.1874, 0.2495]], "relaxed_in": "r²SCAN", "starting_structure": "a measured one from the Crystallography Open Database", "before_relaxation": {"space_group": "C2/c", "cell": {"a": 11.065, "b": 11.064, "c": 15.58, "beta": 100.24}, "sites": [["Rb", "8f", 0.0349, 0.1875, 0.3878], ["Rb", "8f", 0.2155, 0.4381, 0.1122], ["In", "8f", 0.1018, 0.1883, 0.6598], ["In", "8f", 0.1467, 0.4367, 0.8404], ["S", "4e", 0, 0.4285, 0.25], ["S", "4e", 0, 0.9464, 0.25], ["S", "8f", 0.0467, 0.3128, 0.938], ["S", "8f", 0.2034, 0.0625, 0.5638], ["S", "8f", 0.2412, 0.1878, 0.2498]]}}, "values": {"volume_Å3_per_atom": 30.31, "density_g_per_cm3": 3.62, "formation_energy_eV_per_atom": -1.177, "band_gap_eV": 2.65, "least_direct_gap_eV": 2.65, "magnetic_order": "none"}, "measured": ["Measured at an unlisted temperature: a = 11.065 Å, b = 11.064 Å, c = 15.580 Å and β = 100.24° (Huang et al., Journal of Solid State Chemistry 178, 2128, 2005; COD 1535651). The relaxed volume is 3.4% larger. In the measured cell, the relaxed fractional coordinates put every atom within 0.03 Å of its measured place."], "notes_on_the_results": {"notes": ["Relaxed RbInS₂: space group C2/c, 32 atoms in the primitive cell, 30.31 Å³ per atom, 3.62 g/cm³", "Neighbours: Rb1 has 8 S (6 at 3.36 to 3.45 and 2 at 4.01 to 4.04 Å) and 2 Rb at 3.95 and 3.97 Å. Rb2 has 8 S (6 at 3.37 to 3.52 and 2 at 4.02 to 4.04 Å), 2 Rb at 3.95 and 3.97 Å and 2 In at 4.05 Å. In1 and In2 have 4 S at 2.47 to 2.48 Å [InS₄ tetrahedron]. S1, S2 and S5 have 2 In at 2.47 Å (105° apart) and 4 Rb at 3.45 to 3.52 Å. S3 and S4 have 2 In at 2.47 to 2.48 Å (105 to 107° apart) and 4 Rb (2 at 3.36 to 3.39 and 2 at 4.01 to 4.04 Å). The shortest In–In distance is 3.93 Å.", "Formation energy: −1.177 eV per atom, from bcc Rb (space group Im-3m), fcc In (space group Fm-3m) and orthorhombic S₈ (space group Fddd).", "Magnetism: no moments survive from a start with parallel spins.", "Band gap (r²SCAN): 2.65 eV, direct, at Γ."]}, "run_times": {"this_calculation": ["The learned potential PET-MAD, first guess at the structure, which DFT may not use (32 atoms): 13 s on 4 vCPUs (AMD EPYC).", "ABINIT, r²SCAN single point, 2 runs (32 atoms): 13 min (24 k-points) and 16 min (9 k-points, spin-polarised, light settings) on 16 vCPUs.", "The learned potential PET-OMat, finite-difference Hessian to precondition DFT's relaxation (32 atoms): 13 s on 4 vCPUs (Intel Xeon).", "ABINIT, r²SCAN relaxation (32 atoms, 9 k-points, 3 steps): 22 min on 16 vCPUs (Intel Xeon).", "ABINIT, r²SCAN single point with band energies (32 atoms, 12 k-points, bands at 78 k-points): 36 min on 16 vCPUs (Intel Xeon).", "Together these used 23 vCPU-hours."]}}